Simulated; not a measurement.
{"formula": "Hf3Ti3In2", "space_group": "Pmmm", "property": "magnetocrystalline anisotropy and orbital moments", "method": {"name": "r²SCAN with spin–orbit coupling, in the projected form, by second variation, summed by tetrahedra", "program": "dft", "known_error": "On 20 ferromagnetic metals in our tests, given their measured structures and orders, it had the measured easy direction for 16 and the anisotropy constant within a factor of two for 10, but another order can reverse its sign. r²SCAN has no unique form for spins that can tilt. On 60 random magnets with small cells, in the DFT code but with smearing, older PAW data and coarser k-meshes, the spin–orbit part in its multicollinear form, which we trust less, differed from the projected form's by a median of 21%, and had the other sign for 6. In the projected form, second variation came within 10% of self-consistent runs for 56 of the 58 of those that had both."}, "notes": ["With so heavy an element, second variation can be a third off a self-consistent result.", "The anisotropy is for 0 K, and includes the dipolar energy. We haven't tested the orbital moments against measurements."], "caution": "The crystal's structure or ground state is in some doubt; see the notes after the results.", "structure": {"cell": {"a": 4.32, "b": 4.357, "c": 8.493}, "sites": [["Hf", "1a", 0, 0, 0], ["Hf", "2r", 0, 0.5, 0.2601], ["Ti", "1c", 0, 0, 0.5], ["Ti", "1f", 0.5, 0.5, 0], ["Ti", "1h", 0.5, 0.5, 0.5], ["In", "2s", 0.5, 0, 0.2554]], "relaxed_in": "r²SCAN", "starting_structure": "a calculated one from the Alexandria database"}, "values": {"anisotropy_constant_MJ_per_m3": 0.66, "anisotropy_energy_meV_per_magnetic_atom": 0.22, "easy_axis": "b", "hard_axis": "a", "direction_is_clear_of_the_k_point_error": true, "spin_magnetisation_T": 0.05, "orbital_moments_μB": {"spins along b": {"Hf1": -0.028, "Hf2": -0.01, "Ti1": -0.028, "Ti2": -0.068, "Ti3": -0.066}, "spins along c": {"Hf1": -0.02, "Hf2": -0.01, "Ti1": -0.02, "Ti2": -0.077, "Ti3": -0.033}}}, "ground_state": {"method": "r²SCAN", "program": "dft", "energy_above_hull_meV_per_atom": 18, "magnetic_order": "ferrimagnetic"}, "notes_on_the_results": {"notes": ["In the calculated order, spins are opposed in all of the Ti1–Ti3 pairs at 3.07 Å and in all of the Ti2–Ti3 pairs at 4.25 Å. An element's sites are numbered as they come in the structure. The real crystal's pattern can be another.", "Spin–orbit coupling is added to the collinear state by second variation. In r²SCAN the spin moments within atomic spheres are Hf1 −0.15, Hf2 −0.04, Ti1 0.79, Ti2 1.08, Ti3 −0.99 μB.", "The easiest direction is b. Spins along c cost 0.220 meV per magnetic atom more, and along a, the hardest, 0.273. The barrier between the first two is K = 0.66 MJ/m³, to within about 0.06 from the k-points and how they are summed.", "In meV per magnetic atom, the energy along c less that along b is made of +0.226 from spin–orbit coupling in second variation with smearing, −0.004 from removing the smearing and −0.001 from the dipolar fields between the atoms (without a sample's shape). Half the change in each element's spin–orbit energy is Hf +0.271, Ti −0.008, In −0.009. That splits what two elements cause together equally between them, and would add up to the first part if second order were exact.", "Orbital moments are means over a site's atoms, projected on orthogonalised (Löwdin) atomic orbitals, in second variation, and positive where parallel to the atom's spin.", "The anisotropy field 2|K|/M would be 32.6 T and the hardness 17.85, but no field, magnetic hardness or energy product is given as a value where μ₀M is under 0.2 T.", "The dipolar part is summed over the spin density of the run without spin–orbit coupling. It leaves out each atom's field on itself, taking an atom to be all the points that lie nearest to it. With touching spheres as the atoms, it would be −0.002 meV per magnetic atom, in place of −0.001.", "In its projected form, r²SCAN sees the spin density only along the direction that is being tested, so a tilt of the spins away from that direction has no exchange field.", "The finest k-mesh has 1,728 points. The directions' energies are summed on it by tetrahedra, which have no smearing but converge more slowly with the k-mesh. The density, the spin and orbital moments and the elements' shares have a Gaussian smearing of 0.1 eV. The PAW data and the cutoff, of 396 eV, are the defaults of the DFT code.", "The remaining notes are on the crystal's structure and ground state.", "Only some starts reach its moments, and DFT often gives such a metal moments that the real one lacks, so this one's may not be real."]}, "run_times": {"this_property": ["r²SCAN single point (8 atoms, 216 k-points, spin-polarised): 56 s on 4 vCPUs (Intel Xeon).", "NumPy and SciPy, dipolar sum over the spin density: 6 s on 4 vCPUs (Intel Xeon).", "r²SCAN single point with force-theorem magnetic anisotropy, continued from the converged state (8 atoms, 216 k-points, 1,728-point k-mesh for the non-self-consistent bands, spin-polarised): 6.8 min on 4 vCPUs (Intel Xeon).", "Together these used 31 vCPU-minutes."]}}